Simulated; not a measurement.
{"material": "amorphous Ta₇₃Al₂₇ oxide", "nominal_atomic_percent": {"Al": 8.36, "O": 69.04, "Ta": 22.6}, "how_its_cells_were_made": "The learned potential PET-MAD-S 1.6 cooled 6 melts of about 98 atoms (starting temperature 4200 to 4400 K) at 93 to 97 K/ps, with its pressure corrected to DFT's, to 45% of their starting temperature, and then to 300 K in a few ps. VASP, in r²SCAN+rVV10 without spin, then relaxed each glass's atoms and volume at 0 K. Springs kept the hot anions from pairing. So fast a quench leaves more disorder than a real glass has, and the composition may really crystallise or unmix.", "cell": "Number 4 of 6. One cell's values scatter about the glass's.", "atoms_in_the_cell": {"Al": 8, "O": 67, "Ta": 22}, "structure": {"method": "A learned potential's quench, last relaxed in r²SCAN+rVV10 by our DFT code.", "cubic_cell_side_angstrom": 10.814, "positions_angstrom": {"Al": [[10.78, 1.89, 6.25], [1.13, 9.63, 0.59], [10.79, 6.93, 9.95], [9.07, 3.55, 1.49], [9.58, 9.07, 2.5], [7.89, 5.51, 5.32], [1.64, 7.63, 2.65], [3.81, 10.77, 10.65]], "O": [[3.56, 3.7, 10.62], [2.18, 0.98, 10.41], [6.75, 0.81, 4.67], [5.48, 4.79, 6.93], [1.86, 6.13, 6.17], [10.75, 5.19, 10.09], [1.34, 2.08, 5.14], [0.35, 4.23, 4.03], [1.08, 2.97, 9.79], [3.59, 2.02, 3.57], [1.14, 8.34, 10.25], [0.71, 7.02, 3.96], [4.42, 5.5, 2.24], [1.24, 6.85, 8.48], [2.55, 3.88, 2.27], [9.59, 7.16, 8.53], [6.67, 7.0, 8.38], [10.31, 2.33, 7.84], [5.88, 3.56, 9.4], [5.75, 9.42, 7.66], [1.6, 1.18, 2.17], [5.78, 9.07, 5.27], [8.25, 2.56, 2.77], [9.6, 5.96, 5.52], [10.65, 0.02, 0.31], [5.98, 3.41, 4.33], [3.47, 4.42, 4.86], [9.3, 7.21, 0.21], [4.61, 6.85, 5.29], [5.48, 9.91, 0.2], [10.68, 4.81, 7.49], [6.39, 7.25, 2.76], [4.32, 1.14, 1.17], [9.82, 5.18, 1.86], [2.47, 10.41, 4.33], [7.84, 3.85, 5.96], [8.25, 4.23, 8.62], [7.18, 6.94, 5.9], [9.13, 7.43, 2.84], [8.08, 5.3, 3.61], [9.31, 1.62, 5.31], [2.3, 1.36, 7.62], [10.36, 8.35, 6.3], [6.99, 1.45, 0.07], [4.38, 1.4, 9.49], [3.3, 7.87, 3.08], [7.98, 9.52, 9.54], [2.46, 9.15, 7.1], [5.51, 3.3, 1.75], [0.49, 8.88, 2.04], [6.52, 1.75, 7.27], [4.91, 9.93, 3.04], [8.03, 10.19, 6.6], [4.02, 6.97, 7.7], [9.61, 9.94, 3.99], [10.72, 2.74, 2.07], [8.23, 9.79, 1.63], [0.37, 0.12, 6.42], [4.29, 0.43, 6.19], [3.48, 6.66, 10.33], [7.68, 4.63, 0.95], [3.44, 9.5, 9.49], [9.62, 2.69, 10.75], [6.9, 7.21, 0.23], [1.68, 6.32, 1.44], [3.04, 4.0, 7.79], [2.79, 9.9, 1.22]], "Ta": [[2.81, 7.88, 9.01], [10.16, 5.81, 3.63], [5.03, 8.06, 3.71], [2.44, 10.74, 6.24], [6.71, 3.6, 7.71], [3.16, 5.34, 0.9], [7.98, 7.63, 9.53], [7.2, 10.4, 0.22], [3.56, 5.31, 6.49], [4.48, 3.74, 3.33], [2.78, 2.46, 9.02], [7.92, 6.33, 1.64], [10.07, 3.79, 9.04], [7.72, 2.39, 4.5], [6.13, 0.01, 6.38], [1.4, 2.8, 3.36], [5.73, 7.68, 6.8], [9.67, 9.97, 5.79], [5.37, 2.51, 0.1], [0.54, 1.71, 0.47], [3.42, 0.19, 2.73], [0.16, 6.54, 6.88]]}}, "density": {"method": "The volume that VASP's r²SCAN+rVV10 gave after the learned potential's quench.", "known_error": "It was 4% from the measured density (root mean square) in 45 oxide glasses and dense films.", "g_per_cm3": 6.92}, "thermal_conductivity": {"method": "Calculated by the harmonic theory of Allen and Feldman, in r²SCAN+rVV10 without spin, by our plane-wave PAW DFT code. That relaxed the cell's atoms again at its volume, to 0.003 eV/Å, and found its force constants by perturbation theory, at 500 eV and Γ. They were interpolated to 4×4×4 wavevectors, with the long-ranged forces of the Born charges. A mode's diffusivity sums its couplings to the others by the heat flux, and we gave that sum's delta function a Gaussian's standard deviation of 1.2 meV, which is four spacings of the lower half of the modes. The modes have Bose–Einstein statistics, and the structure is frozen at every temperature. Anharmonicity, the long free paths of sound waves, any electrons' heat and a film's interfaces are left out.", "known_error": "It usually reads low, and it failed its check on films. For about 55 bulk oxide glasses at room temperature, it gave a median 0.8 of the measured value, and 0.65 to 1.1 for eight in ten. About a quarter of those were measured as diffusivities, which we multiplied by our own heat capacities. For 19 oxide and nitride films the median was 0.8 too, but that range was 0.5 to 1.6, and it predicted the changes between one laboratory's films no better than assuming none. In–Zn and In–Ga–Zn oxides read 0.45 to 0.75, and no oxide of Hf or Zr could be checked. Other temperatures are nearly unchecked, and the cold values can be much lower still, as Si₃N₄'s was at 100 K.", "at_300_k_w_per_m_k": 0.728, "along_x_y_and_z_at_300_k_w_per_m_k": [0.727, 0.707, 0.75], "by_temperature_w_per_m_k": {"100 K": 0.374, "150 K": 0.508, "200 K": 0.604, "250 K": 0.675, "300 K": 0.728, "400 K": 0.799, "500 K": 0.841, "600 K": 0.867}}, "dielectric_response": {"method": "Perturbation theory in r²SCAN+rVV10 by our DFT code, on a shifted 2×2×2 mesh, with the ions' part from the harmonic modes at Γ. One soft mode can dominate that part in a cell.", "known_error": "These weren't themselves checked against measurements. In 356 oxide cells both constants were a median 2% above those of a method in VASP, whose static constant erred by about 25% against measured oxides. That one was 1.6 to 1.8 times too high for five of nine films with much La or Zr, and only 0.4 to 0.6 of the four highest measured constants, those of Nb₂O₅, SrTa₂O₆, LaLuO₃ and a bismuth borate.", "electronic_dielectric_constant": 4.05, "static_dielectric_constant": 17.2, "mean_born_charges_e": {"Al": 3.22, "O": -2.36, "Ta": 6.0}}, "run_times": ["r²SCAN+rVV10 relaxation, perturbation theory with a field and Allen–Feldman sums in our DFT code (97 atoms): 527 s on 16 vCPUs (AMD EPYC)."]}